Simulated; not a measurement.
{"formula": "K4RhO4", "space_group": "C2/m", "property": "relaxed structure and formation energy", "method": {"name": "r²SCAN", "program": "dft", "known_error": "On oxides and halides in our tests, it missed measured formation enthalpies by 0.07 eV per atom and volumes by 1% on average. Its competing phases and elements may have used any of our builds. Put on one zero, their energies agreed within 0.13 meV per atom in nine of ten, but about one magnetic run in fifty ended in another state."}, "notes": ["A learned potential took the relaxation's first steps, and DFT finished it. No distortion of lower symmetry was looked for, except any that an order of spins or orbitals brings, so the crystal may be unstable against one.", "The hull is built from a list of measured and predicted phases of these elements, in the same method. Most of those were relaxed by a learned potential and then loosely by DFT, which in a few left the potential's cell as it was.", "In our tests the cohesive energies of 22 transition metals missed by 0.4 eV per atom on average, and a compound carries its elements' errors in proportion.", "A label such as K1 counts that element's sites, in the structure's order.", "The formation energy is relative to bcc K, fcc Rh and O₂ molecules.", "Our list of phases has no other structure of this formula, so none was compared.", "Its gap is called direct or indirect in the zone of the magnetic cell, which is twice as large as the crystal's primitive cell and folds its bands.", "The calculation leaves out spin–orbit coupling, which is strong on Rh, and can change or remove the moments, and with them the order and any gap.", "r²SCAN can choose the wrong magnetic order, or give one to a crystal that really has none."], "caution": "Some of these results are doubtful; see the notes after them.", "structure": {"cell": {"a": 9.029, "b": 6.308, "c": 6.09, "beta": 104.77}, "sites": [["K", "4i", 0.1904, 0, 0.5864], ["K", "4i", 0.3774, 0, 0.1388], ["Rh", "2a", 0, 0, 0], ["O", "8j", 0.108, 0.2134, 0.2008]], "relaxed_in": "r²SCAN", "before_relaxation": {"source": "a guess, made by putting other elements into another crystal's structure, and relaxing or resizing it with learned potentials", "space_group": "C2/m", "cell": {"a": 9.08, "b": 6.254, "c": 6.105, "beta": 105.81}, "sites": [["K", "4i", 0.1887, 0, 0.5873], ["K", "4i", 0.3772, 0, 0.1408], ["Rh", "2a", 0, 0, 0], ["O", "8j", 0.11, 0.2144, 0.2002]]}}, "values": {"formation_energy_eV_per_atom": -1.33, "energy_above_hull_meV_per_atom": 0, "cohesive_energy_eV_per_atom": 3.58, "band_gap_eV": 1.22, "gap_is_direct": false, "least_direct_gap_eV": 1.28, "density_g_per_cm3": 3.2, "volume_Å3_per_atom": 18.63, "magnetic_order": "antiferromagnetic", "kind_of_order_is_decided_in_this_method": true, "net_moment_μB_per_formula_unit": 0.0, "dimensions_of_bonding": 3, "is_polar": false, "nearest_neighbours_Å": {"Rh–O": 1.91, "K–O": 2.64}, "neighbours": {"K1": "4 O (2 at 2.64 and 2 at 2.66 Å) [KO₄, all to one side, with angles of 61, 86, 95 and 141°; 2 more O at 3.54 Å]", "K2": "6 O (2 at 2.71, 2 at 2.78 and 2 at 2.89 Å)", "Rh": "4 O at 1.91 Å [RhO₄ square]", "O": "1 Rh at 1.91 Å and 5 K at 2.64 to 2.89 Å"}, "shortest_distances_of_other_pairs_Å": {"K–K": 3.11, "K–Rh": 3.3}, "lowest_mixture_of_other_formulas": [{"formula": "K2RhO3", "space_group": "P6_3/mcm", "share_of_atoms": 0.667, "formation_energy_eV_per_atom": -1.289, "structure_is_by_analogy": true}, {"formula": "K2O", "space_group": "Fm-3m", "share_of_atoms": 0.333, "formation_energy_eV_per_atom": -1.167, "structure_is_from": "the Materials Project"}], "energy_above_that_mixture_meV_per_atom": -82}, "notes_on_the_results": {"notes": ["The relaxed crystal is itself among the listed phases, one built by analogy with a form of K₄IrO₄.", "Without a U, the gap in r²SCAN of a compound with moments on an open d shell can be several times too narrow."]}, "run_times": {"relaxation_and_ground_state": ["The learned potential PET-MAD, first guess at the structure, which DFT may not use (9 atoms): 12 s on 4 vCPUs (Intel Xeon).", "r²SCAN single point, 11 runs: from 4 s (9 atoms, 48 k-points, light settings) to 10 s (18 atoms, 24 k-points, spin-polarised, light settings) on 4 vCPUs (AMD EPYC), summing to 84 s.", "r²SCAN single point, 3 runs (spin-polarised): from 5 s (9 atoms, 240 k-points) to 13 s (18 atoms, 120 k-points) on 16 vCPUs, summing to 27 s.", "r²SCAN relaxation (9 atoms, 60 k-points, spin-polarised, 5 steps): 7 s on 16 vCPUs (Intel Xeon).", "r²SCAN single point with band energies, 2 runs (18 atoms, 120 k-points, spin-polarised): 42 s (bands at 68 k-points) and 54 s (bands at 111 k-points) on 16 vCPUs (Intel Xeon).", "Together these used 41 vCPU-minutes."]}}